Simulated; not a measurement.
{"formula": "Cs2AgSbCl6", "space_group": "Fm-3m", "property": "relaxed structure and ground state", "method": {"name": "PBE", "program": "dft", "in_general": "The crystal is relaxed with density functional theory in a plane-wave PAW code, using PBE, a GGA functional, with spin. DFT starts from a learned potential's guess (PET-MAD or PET-OMat) where that lies near the starting structure, and from the starting structure too where the guess goes far. A few collinear magnetic orders are tried wherever a moment survives, and the relaxation keeps the starting symmetry unless such an order lowers it. All this is at 0 K, for perfectly ordered crystals, without zero-point energy, spin–orbit coupling, a Hubbard U or long-range dispersion forces."}, "values": {"volume_Å3_per_atom": 31.92, "density_g_per_cm3": 3.68, "formation_energy_eV_per_atom": -1.337, "band_gap_eV": 1.39, "least_direct_gap_eV": 2.35, "magnetic_order": "none"}, "structure": {"cell": {"a": 10.848}, "sites": [["Cs", "8c", 0.25, 0.25, 0.25], ["Ag", "4a", 0, 0, 0], ["Sb", "4b", 0.5, 0.5, 0.5], ["Cl", "24e", 0.2532, 0, 0]], "relaxed_in": "PBE", "starting_structure": "a measured one from the Crystallography Open Database", "before_relaxation": {"space_group": "Fm-3m", "cell": {"a": 10.664}, "sites": [["Cs", "8c", 0.25, 0.25, 0.25], ["Ag", "4a", 0, 0, 0], ["Sb", "4b", 0.5, 0.5, 0.5], ["Cl", "24e", 0.2537, 0, 0]]}}, "measured": ["Measured at 213 K: a = 10.664 Å (Tran et al., Materials Horizons, 2017; COD 1546185). The relaxed volume is 5.3% larger. In the measured cell, the relaxed fractional coordinates put every atom within 0.01 Å of its measured place."], "notes_on_the_results": {"notes": ["Relaxed Cs₂AgSbCl₆: space group Fm-3m, 10 atoms in the primitive cell, 31.92 Å³ per atom, 3.68 g/cm³", "Neighbours: Cs has 12 Cl at 3.84 Å [CsCl₁₂ cuboctahedron]. Ag has 6 Cl at 2.75 Å [AgCl₆ octahedron]. Sb has 6 Cl at 2.68 Å [SbCl₆ octahedron]. Cl has 1 Sb at 2.68 Å, 1 Ag at 2.75 Å (Sb–Cl–Ag 180°) and 4 Cs at 3.84 Å.", "Formation energy: −1.337 eV per atom, from bcc Cs (space group Im-3m), fcc Ag (space group Fm-3m), rhombohedral Sb (space group R-3m) and Cl₂ molecules.", "Magnetism: no moments survive from a start with parallel spins.", "Band gap (PBE): 1.39 eV, indirect, from X to L. The least direct gap is 2.35 eV, at a point near k = (0.75, 0.5, 0.25). Here k is in the reciprocal axes of the conventional cell."]}, "run_times": {"this_calculation": ["PBE single point, 2 runs (10 atoms): 7 s (3×3×3 k-mesh, spin-polarised) and 10 s (5×5×5 k-mesh) on 4 vCPUs (Intel Xeon).", "PBE relaxation (10 atoms, 3×3×3 k-mesh, 5 steps): 8 s on 4 vCPUs (Intel Xeon).", "PBE single point with band energies, 3 runs (10 atoms, 3×3×3 k-mesh): from 7 s (bands at 14 k-points) to 18 s (bands at 15 k-points) on 4 vCPUs (Intel Xeon), summing to 34 s.", "Together these used 3.9 vCPU-minutes."]}}